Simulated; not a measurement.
{"formula": "C13H13N3O", "space_group": "Pc", "property": "refractive index and optical absorption", "method": {"name": "r²SCAN+rVV10 by independent particles, moved to HSE06's gap, without excitons, local fields, phonons or spin–orbit coupling", "program": "dft", "known_error": "In our tests on three crystals of molecules or rare-gas atoms the refractive index was 6 to 9% too high, partly because their relaxed cells are denser than the measured ones."}, "notes": ["Local fields, which are strong in a molecule or a molecular ion, would lower the index most along its bonds, and can halve the birefringence, though they hardly changed a carbonate's.", "The onsets rest on HSE06's gap, which is too narrow in such crystals, and leave out excitons, which lower a real edge and so take back much of that error, or reverse it. In our two tests, that gap lay 0.3 and 0.4 eV above the measured edge of absorption.", "Coordinates of k are in the reciprocal axes of the conventional cell.", "The remaining notes are on the crystal's structure and ground state.", "In a crystal of molecules, the gap in r²SCAN+rVV10 was typically 35 to 45% narrower than by G₀W₀ in our tests."], "values": {"refractive_index_at_long_wavelengths": 1.81, "electronic_permittivity": 3.27, "refractive_index_at_589_nm": 1.87, "refractive_index_at_589_nm_by_polarisation": {"along b": 1.7, "nearly perpendicular to the ab plane": 1.9, "at 9° from a": 2.01}, "birefringence_at_long_wavelengths": 0.261, "birefringence_at_589_nm": 0.305, "abbe_number": 16, "onset_of_direct_absorption_at_1_per_μm_eV": 3.94, "onset_above_band_gap_eV": 0.0, "onset_of_direct_absorption_at_10_per_μm_eV": 3.96, "direct_absorption_at_589_nm_per_μm": 0, "efficiency_of_an_ideal_solar_cell_0.5_μm_thick_by_direct_absorption_percent": 0.1}, "structure": {"cell": {"a": 6.465, "b": 7.986, "c": 12.309, "beta": 120.84}, "sites": [["C", "2a", 0, 0.0177, 0], ["C", "2a", 0.007, 0.476, 0.5282], ["C", "2a", 0.0101, 0.4129, 0.4233], ["C", "2a", 0.209, 0.3302, 0.4342], ["C", "2a", 0.2123, 0.4518, 0.6469], ["C", "2a", 0.2258, 0.9121, 0.5829], ["C", "2a", 0.2522, 0.1725, 0.9043], ["C", "2a", 0.3527, 0.1651, 0.0346], ["C", "2a", 0.4132, 0.3065, 0.554], ["C", "2a", 0.4118, 0.3683, 0.66], ["C", "2a", 0.6681, 0.1489, 0.4914], ["C", "2a", 0.7917, 0.433, 0.0141], ["C", "2a", 0.9101, 0.0334, 0.8699], ["H", "2a", 0.2055, 0.2796, 0.3519], ["H", "2a", 0.2163, 0.5013, 0.2308], ["H", "2a", 0.2999, 0.0822, 0.1844], ["H", "2a", 0.3454, 0.2312, 0.8621], ["H", "2a", 0.5274, 0.2205, 0.0975], ["H", "2a", 0.5688, 0.3485, 0.7533], ["H", "2a", 0.6238, 0.4929, 0.9436], ["H", "2a", 0.7517, 0.2077, 0.6693], ["H", "2a", 0.7351, 0.0167, 0.302], ["H", "2a", 0.7876, 0.3031, 0.9848], ["H", "2a", 0.7945, 0.4307, 0.1035], ["H", "2a", 0.8503, 0.426, 0.33], ["H", "2a", 0.9674, 0.0614, 0.6496], ["O", "2a", 0.5409, 0.1615, 0.3762], ["N", "2a", 0.0347, 0.1089, 0.8244], ["N", "2a", 0.6196, 0.2211, 0.5768], ["N", "2a", 0.8799, 0.0587, 0.5527]], "relaxed_in": "r²SCAN+rVV10", "starting_structure": "a measured one from the Crystallography Open Database"}, "ground_state": {"method": "r²SCAN+rVV10", "program": "dft", "energy_above_hull_meV_per_atom": 159, "magnetic_order": "none"}, "notes_on_the_results": {"notes": ["Every transition is moved up by 0.80 eV, which makes the least direct gap 3.94 eV, as in HSE06. That is also its band gap.", "The transition across r²SCAN+rVV10's least direct gap, at the zone-boundary point k = (0.5, 0.5, 0), is weak: its Kane energy 2|p|²/m is 0.26 eV, as a mean over polarisations. The first transition at that point whose mean Kane energy is 1 eV or more lies 0.56 eV higher. But absorption is strong just above that gap, so the transition across the least direct gap doesn't describe the edge.", "The polarisations' onsets lie close together: their spread, from where one reaches 1 per μm to where all do, is 0.01 eV.", "Up to 11 eV, the mean ε₂, smoothed by 0.1 eV, has 5 peaks, of which the lowest in energy and the most prominent are 2.1 at 4.1 eV, 6.4 at 4.6 eV, 2.7 at 5.3 eV and 3.5 at 6.2 eV.", "The remaining notes are on the crystal's structure and ground state.", "Its volume ends 6% smaller than in the measured structure from which it began. The calculation leaves out thermal and zero-point expansion."]}, "run_times": {"this_property": ["HSE06 single point with band energies (60 atoms, 12 k-points, bands at 8 k-points): 79 s on 16 vCPUs (Intel Xeon).", "r²SCAN+rVV10 single point with independent-particle optics (60 atoms, 36 k-points, 18-point k-mesh for the optics, 224 bands, k·p interpolation between the k-points): 24 s on 16 vCPUs (AMD EPYC).", "r²SCAN+rVV10 single point with independent-particle optics (60 atoms, 36 k-points, 1 k-point for the optics, 82 empty bands): 24 s on 16 vCPUs (AMD EPYC).", "Together these used 34 vCPU-minutes."]}}